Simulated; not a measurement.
{"formula": "BeAlSiO4(OH)", "space_group": "P2_1/c", "property": "phonon spectrum", "method": {"name": "harmonic phonons by finite displacements in r²SCAN", "program": "The DFT code for the forces and phonopy 4.13 for the interpolation, with our own scripts for the force constants and sums", "known_error": "In our tests of r²SCAN on insulators without moments, the highest optical frequency at Γ, without any longitudinal shift, was typically 1.3% from the measured one (91 crystals) and the entropy at 298 K 1.2% (62), with nine in ten within about 6 and 4%, but one soft polar mode was 30% too low."}, "notes": ["The force constants are from frozen waves at 8 distinct wavevectors, on a superlattice that is at least 9 Å across.", "The LO–TO splitting is from Born charges and ε∞ found by perturbation theory with r²SCAN.", "On a superlattice under 10 Å across the displacements may be off by 5% or more, since it has few of the long waves on which they rest.", "The sums over the modes are given whether or not the crystal survives to each temperature, and leave out anharmonicity and thermal expansion.", "An instability between the calculated wavevectors could be missed, as could a weak one to a uniform strain.", "The Debye temperature is that of a Debye spectrum with the same mean frequency, and can lie far from the usual one, which rests on the sound waves.", "The dispersion's lines are in the reciprocal axes of the conventional cell, and run from Γ up to the wave that doubles the primitive cell. A point with * is interpolated, which is least sure for the lowest branches, and can make a real mode imaginary. At ζ = 0 the longitudinal modes have their shift for that direction. On a superlattice under 10 Å across, a low mode with * can be off by half or more, as one was in our test of HfVGe. Only the lowest and the highest modes are listed, and … stands for the rest.", "Wavevectors q are in the reciprocal axes of the conventional cell.", "The remaining notes are on the crystal's structure and ground state.", "The gap in r²SCAN is typically 20 to 30% too narrow, by our tests."], "structure": {"cell": {"a": 4.632, "b": 14.328, "c": 4.778, "beta": 100.26}, "sites": [["Be", "4e", 0.043, 0.1989, 0.3262], ["Al", "4e", 0.4574, 0.555, 0.2486], ["H", "4e", 0.512, 0.2043, 0.4783], ["Si", "4e", 0.0362, 0.6004, 0.6771], ["O", "4e", 0.0261, 0.7002, 0.8434], ["O", "4e", 0.1517, 0.6229, 0.3789], ["O", "4e", 0.2631, 0.5324, 0.8815], ["O", "4e", 0.2891, 0.0532, 0.8991], ["O", "4e", 0.3789, 0.168, 0.3418]], "relaxed_in": "r²SCAN", "starting_structure": "a measured one from the Crystallography Open Database"}, "values": {"has_imaginary_modes": false, "highest_frequency_cm-1": 3735, "optical_frequencies_at_gamma_cm-1": [92, 115, 147, 177, 180, 183, 199, 206, 231, 238, 256, 260, 276, 290, 294, 299, 310, 310, 318, 331, 340, 341, 354, 367, 371, 372, 381, 382, 389, 394, 394, 397, 397, 412, 423, 427, 442, 442, 452, 454, 461, 465, 491, 496, 505, 521, 523, 532, 534, 539, 546, 565, 574, 578, 583, 588, 592, 598, 602, 605, 617, 617, 621, 649, 649, 653, 653, 657, 665, 667, 678, 734, 755, 762, 767, 769, 774, 805, 807, 808, 812, 871, 884, 888, 891, 894, 894, 908, 909, 914, 930, 931, 976, 981, 1012, 1025, 1027, 1059, 1065, 1073, 1122, 3724, 3724, 3733, 3735], "frequencies_at_zone_boundary_cm-1": {"q = (0, 1/2, 0)": [57, 57, 69, 69, 105, 105, 170, 170, 206, 206, 216, 216, 242, 242, 274, 274, 296, 296, 299, 299, 321, 321, 337, 337, 350, 350, 359, 359, 375, 375, 384, 384, 397, 397, 401, 401, 413, 413, 444, 444, 454, 454, 459, 459, 472, 472, 515, 515, 525, 525, 532, 532, 546, 546, 570, 570, 583, 583, 596, 596, 604, 604, 613, 613, 623, 623, 650, 650, 654, 654, 655, 655, 689, 689, 758, 758, 766, 766, 773, 773, 807, 807, 811, 811, 878, 878, 889, 889, 896, 896, 912, 912, 930, 930, 979, 979, 1012, 1012, 1026, 1026, 1062, 1062, 1124, 1124, 3724, 3724, 3735, 3735], "q = (1/2, 0, 0)": [124, 168, 176, 188, 188, 211, 214, 217, 218, 221, 226, 240, 247, 256, 276, 278, 283, 287, 291, 293, 307, 318, 335, 340, 341, 341, 348, 352, 353, 359, 368, 374, 376, 383, 389, 394, 406, 406, 408, 420, 443, 447, 455, 458, 460, 470, 480, 488, 516, 518, 526, 533, 546, 547, 556, 570, 574, 593, 595, 599, 599, 599, 615, 633, 634, 648, 652, 653, 655, 660, 666, 666, 669, 678, 727, 733, 754, 755, 756, 761, 805, 810, 838, 847, 887, 890, 892, 899, 903, 905, 916, 916, 917, 934, 955, 966, 976, 983, 1040, 1059, 1083, 1084, 1123, 1128, 3731, 3732, 3734, 3734], "q = (1/2, 1/2, 0)": [152, 152, 171, 171, 200, 200, 211, 211, 220, 220, 237, 237, 269, 269, 277, 277, 280, 280, 289, 289, 310, 310, 325, 325, 345, 345, 356, 356, 361, 361, 366, 366, 385, 385, 391, 391, 397, 397, 413, 413, 450, 450, 461, 461, 467, 467, 477, 477, 522, 522, 530, 530, 540, 540, 558, 558, 587, 587, 593, 593, 607, 607, 627, 627, 637, 637, 649, 649, 655, 655, 667, 667, 679, 679, 729, 729, 754, 754, 759, 759, 807, 807, 842, 842, 882, 882, 898, 898, 907, 907, 919, 919, 926, 926, 955, 955, 982, 982, 1050, 1050, 1084, 1084, 1126, 1126, 3732, 3732, 3734, 3734], "q = (0, 0, 1/2)": [153, 153, 168, 168, 184, 184, 205, 205, 224, 224, 254, 254, 256, 256, 270, 270, 285, 285, 294, 294, 305, 305, 325, 325, 328, 328, 362, 362, 367, 367, 384, 384, 407, 407, 420, 420, 428, 428, 440, 440, 446, 446, 456, 456, 470, 470, 475, 475, 492, 492, 523, 523, 526, 526, 535, 535, 548, 548, 571, 571, 585, 585, 596, 596, 621, 621, 644, 644, 674, 674, 685, 685, 721, 721, 726, 726, 780, 780, 791, 791, 803, 803, 805, 805, 891, 891, 906, 906, 917, 917, 929, 929, 967, 967, 978, 978, 1007, 1007, 1023, 1023, 1061, 1061, 1075, 1075, 3730, 3730, 3731, 3731], "q = (0, 1/2, 1/2)": [155, 155, 166, 166, 185, 185, 209, 209, 224, 224, 242, 242, 266, 266, 268, 268, 285, 285, 288, 288, 310, 310, 327, 327, 327, 327, 363, 363, 373, 373, 374, 374, 412, 412, 417, 417, 427, 427, 441, 441, 450, 450, 454, 454, 472, 472, 472, 472, 492, 492, 522, 522, 529, 529, 532, 532, 550, 550, 567, 567, 592, 592, 592, 592, 621, 621, 642, 642, 673, 673, 686, 686, 722, 722, 725, 725, 783, 783, 789, 789, 802, 802, 805, 805, 890, 890, 910, 910, 915, 915, 928, 928, 970, 970, 975, 975, 1007, 1007, 1023, 1023, 1062, 1062, 1075, 1075, 3730, 3730, 3730, 3730], "q = (1/2, 0, 1/2)": [174, 174, 197, 197, 229, 229, 234, 234, 249, 249, 262, 262, 268, 268, 279, 279, 287, 287, 294, 294, 303, 303, 314, 314, 326, 326, 337, 337, 353, 353, 363, 363, 382, 382, 388, 388, 403, 403, 412, 412, 436, 436, 447, 447, 453, 453, 469, 469, 506, 506, 525, 525, 536, 536, 565, 565, 574, 574, 590, 590, 591, 591, 606, 606, 631, 631, 643, 643, 659, 659, 689, 689, 720, 720, 722, 722, 763, 763, 775, 775, 822, 822, 823, 823, 889, 889, 903, 903, 913, 913, 920, 920, 940, 940, 953, 953, 1008, 1008, 1016, 1016, 1098, 1098, 1102, 1102, 3731, 3731, 3732, 3732], "q = (1/2, 1/2, 1/2)": [176, 176, 192, 192, 234, 234, 236, 236, 252, 252, 256, 256, 270, 270, 276, 276, 280, 280, 298, 298, 306, 306, 308, 308, 331, 331, 343, 343, 348, 348, 363, 363, 383, 383, 384, 384, 406, 406, 406, 406, 439, 439, 447, 447, 458, 458, 463, 463, 510, 510, 518, 518, 545, 545, 561, 561, 575, 575, 581, 581, 600, 600, 608, 608, 628, 628, 640, 640, 664, 664, 687, 687, 720, 720, 721, 721, 766, 766, 772, 772, 822, 822, 823, 823, 893, 893, 896, 896, 915, 915, 920, 920, 942, 942, 952, 952, 1008, 1008, 1016, 1016, 1098, 1098, 1101, 1101, 3731, 3731, 3731, 3731]}, "dispersion_cm-1": {"(ζ, 0, 0)": {"ζ = 0": [0, 0, 0, 92, 115, 147, 177, 180, 183, 199, 206, 231, 238, 256, 260, 276, 290, "…", 1122, 3724, 3730, 3733, 3735], "ζ = 1/4*": [97, 104, 137, 152, 165, 177, 179, 206, 207, 218, 230, 232, 239, 255, 256, "…", 1120, 3728, 3731, 3733, 3734], "ζ = 1/2": [124, 168, 176, 188, 188, 211, 214, 217, 218, 221, 226, 240, 247, 257, 276, "…", 1128, 3731, 3732, 3734, 3734]}, "(0, ζ, 0)": {"ζ = 0": [0, 0, 0, 92, 116, 147, 177, 180, 183, 199, 206, 231, 238, 256, 260, 276, 290, "…", 1126, 3724, 3724, 3735, 3735], "ζ = 1/4*": [29, 35, 53, 80, 100, 151, 157, 178, 190, 209, 210, 226, 239, 250, 263, "…", 1123, 1126, 3724, 3724, 3735, 3735], "ζ = 1/2": [57, 57, 69, 69, 105, 105, 170, 170, 206, 206, 216, 216, 242, 242, 274, 274, 296, 296, 299, 299, 321, 321, 337, 337, 350, 350, 359, 359, 375, 375, "…", 1026, 1026, 1062, 1062, 1124, 1124, 3724, 3724, 3735, 3735]}, "(0, 0, ζ)": {"ζ = 0": [0, 0, 0, 92, 115, 147, 177, 180, 184, 199, 206, 231, 238, 256, 260, 276, 290, "…", 1122, 3724, 3728, 3733, 3735], "ζ = 1/4*": [100, 105, 131, 157, 160, 164, 175, 178, 210, 213, 233, 237, 260, 260, 264, "…", 1102, 3727, 3729, 3732, 3733], "ζ = 1/2": [153, 153, 168, 168, 184, 184, 205, 205, 224, 224, 254, 254, 256, 256, 270, 270, 285, 285, 294, 294, 305, 305, 325, 325, 328, 328, 362, 362, 367, 367, "…", 1023, 1023, 1061, 1061, 1075, 1075, 3730, 3730, 3731, 3731]}}, "density_of_states": {"bin_width_cm-1": 200, "percent_of_modes": [6, 27, 24, 18, 16, 6, 0, 0, 0, 0, 0, 0, 0, 0, 0, 0, 0, 0, 4]}, "mean_frequency_cm-1": 680, "mean_frequency_by_element_cm-1": {"Be": 677, "Al": 425, "H": 1689, "Si": 601, "O": 546}, "debye_temperature_of_the_mean_frequency_K": 1305, "widest_gap_cm-1": 2596, "branch_groups": [{"branches": 84, "range_cm-1": [0, 850], "kinetic_energy_percent": {"O": 58, "Al": 14, "Be": 13}}, {"branches": 20, "range_cm-1": [871, 1128], "kinetic_energy_percent": {"O": 54, "Si": 22, "H": 17}}, {"branches": 4, "range_cm-1": [3724, 3735], "kinetic_energy_percent": {"H": 94}}], "zero_point_energy_meV_per_atom": 126.5, "vibrational_free_energy_meV_per_atom": {"50 K": 126, "100 K": 126, "200 K": 123, "298 K": 115, "600 K": 65, "1000 K": -51}, "vibrational_entropy_J_per_K_mol_atoms": {"50 K": 0.1, "100 K": 1.2, "200 K": 5.2, "298 K": 9.8, "600 K": 21.9, "1000 K": 33.0}, "isochoric_heat_capacity_J_per_K_mol_atoms": {"50 K": 0.5, "100 K": 3.0, "200 K": 9.2, "298 K": 13.8, "600 K": 20.3, "1000 K": 22.6}, "isochoric_specific_heat_at_298_K_J_per_g_K": 0.859, "mean_on_site_force_constant_N_per_m": {"Be": 267, "Al": 335, "H": 286, "Si": 748, "O": 379}, "rms_displacement_along_one_axis_at_298_K_Å": {"Be": 0.07, "Al": 0.059, "H": 0.157, "Si": 0.052, "O": 0.068}, "rms_displacement_along_one_axis_at_0_K_Å": {"Be": 0.058, "Al": 0.042, "H": 0.14, "Si": 0.038, "O": 0.051}, "rms_displacement_by_axis_at_298_K_Å": {"Be": {"a": 0.073, "b": 0.068, "c": 0.067}, "Al": {"a": 0.059, "b": 0.062, "c": 0.055}, "H": {"a": 0.148, "b": 0.152, "c": 0.18}, "Si": {"a": 0.053, "b": 0.053, "c": 0.052}, "O": {"a": 0.069, "b": 0.068, "c": 0.067}}}, "measured": ["The measured heat capacity is 14.09 J/(K·mol of atoms), at 298 K (assessed by Robie and Hemingway, U.S. Geological Survey Bulletin 2131, 1995).", "The measured standard entropy is 9.9 J/(K·mol of atoms), at 298.15 K, by quasi-adiabatic cryogenic calorimetry (Hemingway et al., American Mineralogist, 1986).", "A measured heat capacity is at constant pressure, and so tends to lie above one at constant volume. It also includes any share of the spins and of the conduction electrons.", "A measured entropy includes any share of the spins and of the conduction electrons, and what expansion adds, which a value at a fixed volume leaves out.", "Measured: heat capacity 126.8 J/(mol K) (298.15 K, evaluated compilation).", "Measured: standard entropy 89.09 J/(mol K) (euclase, 298.15 K).", "Measured: standard entropy 89 J/(mol K) (298.15 K, evaluated compilation)."], "ground_state": {"method": "r²SCAN", "program": "dft", "energy_above_hull_meV_per_atom": 0, "magnetic_order": "none"}, "notes_on_the_results": {"notes": ["The optical frequencies at Γ are without the shift of the longitudinal modes, which takes none above the highest.", "The zone's boundary is listed only where a wave doubles the cell. The softest mode there has 55% of its kinetic energy on O, 19% on Al and 19% on Si, and moves the atoms mostly along a."]}, "run_times": {"this_property": ["r²SCAN single point, 247 runs: from 7 s (36 atoms, 48 k-points) to 50 s (72 atoms, 24 k-points) on 16 vCPUs, summing to 75 min.", "r²SCAN DFPT permittivity and Born charges with their ground state (36 atoms, 30 k-points, further k-points of its own for the field's response): 20 s on 16 vCPUs (AMD EPYC).", "phonopy, phonon spectrum and thermal properties from given force constants (36 atoms): 15 s on 4 vCPUs (AMD EPYC).", "phonopy, phonon density of states from given force constants (36 atoms): 6 s on 4 vCPUs (AMD EPYC).", "phonopy, phonon dispersion from given force constants (36 atoms): 3 s on 4 vCPUs (AMD EPYC).", "Together these used 20 vCPU-hours."]}}